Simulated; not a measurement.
{"property": "core-level binding energies and their shifts (XPS)", "surface": "bare Co(0001)", "species": "SiH(NMe2)3 (tris(dimethylamino)silane), adsorbed whole. 1 of its H is bonded to 1 Co of the surface.", "structure_from": "r²SCAN+rVV10 in our DFT code relaxed it, after a search with a learned potential. It's the lowest structure found in which the adsorbate stays whole, but the search also met a lower product of a reaction. In that functional it lies at -1.38 eV from the clean slab and the free adsorbate.", "series": ["Core levels after adsorption of the dimethylaminosilanes on bare Co(0001), changing the number of amino groups", "Core levels after adsorption of SiH(NMe2)3 on the close-packed faces of bare metals, changing the metal", "Core levels after adsorption of SiH(NMe2)3 on the metals, nitrides and oxides that meet in selective deposition, changing the surface"], "slab": "The slab was cut from the bulk crystal, with 4 atomic layers. The lowest 2 are held at the bulk's places. Here its cell has 64 Co, Si, 19 H, 6 C and 3 N in all, on 0.84 nm², which makes 1.19 of the added species per nm².", "definition": "A binding energy is the energy that takes one electron out of that atom's core shell, with the other electrons relaxed and the nuclei held, as in the main line of an X-ray photoelectron spectrum (XPS). It counts from the Fermi level. For a shift from a gas, the clean face's work function is added. A shift is this line less the other, so that a positive one is a higher binding energy. Its initial-state part is the change in the depth of the shell's Kohn–Sham level without a hole, and its final-state part is the rest, which is negative where the hole is better screened. Satellites, multiplets and vibrations are left out.", "method": "Plane-wave PAW DFT in VASP 6.6.1, in r²SCAN, RPBE and PBEsol, all on that one structure, with a cutoff of 450 eV, real-space projectors, Gaussian smearing of 0.15 eV, a shifted 3×3 mesh, and the Coulomb kernel cut off across the vacuum. The PAW files are Co, Si_GW, H, C and N_GW. Each energy is the difference of two self-consistent total energies, with and without the hole (ΔSCF). The hole is spherical and has no spin, and the rest of the core is frozen. The runs are spin-polarised, with a free moment. The electron goes to the Fermi level. Our own classical correction, for a charge and its mirror image with the calculated dipole, takes out the repulsion of the hole's periodic images. Charges are Bader's, from critic2, and count the hole's own. They're only a rough guide to a shift, since a hole makes its atom's basin swell, and the border between two atoms of one element moves easily. So a species' gain of Bader electrons overstates what the hole draws from the slab, most of all where its atom is bonded to the surface. A bond here is a distance within about 0.4 Å of the sum of two covalent radii.", "scale": "The calculation gives only differences, so each functional is made to match one measured line of each element, which no shift depends on: Si 2p3/2 at 107.1 eV in SiH4 gas (our estimate from the 107.3 eV that Ozaki et al., 2016 give for Si 2p, which we take for the doublet's centre); N 1s at 405.52 eV in NH3 gas (as given by Jana and Herbert, 2023); C 1s at 290.84 eV in CH4 gas (as given by Wang and Chong, 2025); Co 2p3/2 at 778.06 eV from the Fermi level in CoTe₂ (as given by Shelke et al., 2025).", "known_errors": "Our lab check was on faces of metals, clean and with atoms or small molecules. r²SCAN missed 19 measured shifts of the substrate's own top atoms by 0.07 eV on average, or 20% of their mean size (RPBE by 0.06 eV and PBEsol by 0.06 eV), and by 0.1 at most, and had the right sign in 15 of the 15 of 0.2 eV or more. It missed 34 binding energies by 0.20 eV on average, or 0.05% (RPBE by 0.26 eV and PBEsol by 0.27 eV), and by 0.7 at most. In a change of those from one species or surface to another it missed by 0.29 eV, or 23% of the changes' mean size. That met our own marks. It had no case like this one, with such a species on this sort of substrate, so these values' errors may be larger. The scale of Co is set in a metallic crystal, and carries over to other materials less well. On such scales r²SCAN's binding energies of gases were off from measurements by -0.1 to +0.1 eV for Sn, -1.2 to -0.3 eV for Ti, -1.1 to -0.3 eV for Cr, +0.3 to +0.4 eV for Fe and +0.2 to +0.9 eV for Co (at most 0.3%), and no other element was tested. A distance between such a line and another element's has that error too, and shifts between like compounds should be surer. On the molecules by which we chose the PAW files, r²SCAN's shifts differed on average from those of all-electron PySCF, whose whole core relaxes, by 0.18 eV for Si (7%; 6 molecules; 0.11 eV in the final-state part alone), 0.04 eV for N (1%; 8 molecules; 0.02 eV in the final-state part alone), 0.05 eV for C (1%; 10 molecules; 0.03 eV in the final-state part alone) and 0.04 eV for Co (5%; 2 molecules; 0.17 eV in the final-state part alone). In tests on Al, Cu or Ru, a line moved by 0.02 eV on average and 0.07 at most with the holes twice as far apart, at the same coverage (6 holes, in PBEsol); by 0.01 eV on average and 0.02 at most with a finer k-mesh (6 holes, in PBEsol); by 0.04 eV on average and 0.14 at most with a cutoff of 600 eV and exact projectors (6 holes, in r²SCAN). At the top of a tall species the holes' distance moved one by 0.11 eV. No thicker slab of a metal was tested. No shift of a surface species from a free molecule was checked against measurements, and such a one also has the error of the face's vacuum level. The lines are for this coverage, and include the field of the species in the other cells. In three PBEsol tests outside metals, a quarter of the coverage moved a line by 0.14 to 0.37 eV, or 14 to 27% of the species' change to the vacuum level. A line also depends on its structure: bonds 0.02 Å shorter moved one molecule's Hf 4f by 0.22 eV.", "substrate": {"about": "Its own lines are of a hole in a supercell of 36 atoms of the bulk crystal, at the slab's calculated lattice. The scales' crystals have lattices of their own, so even a pure metal's line can differ a little from the one that sets its scale.", "binding_energy_eV": {"Co 2p3/2": {"r²SCAN": 778.42, "RPBE": 778.29, "PBEsol": 778.35}}, "clean_face's_work_function_eV": {"r²SCAN": 5.01, "RPBE": 4.78, "PBEsol": 5.1}, "work_function_with_the_species_in_r²SCAN_eV": 3.48}, "lines": [{"line": "Si 2p3/2", "atom": "Si1", "which_is": "Si in SiH(NMe2)3, bonded to H and 3 N", "atoms_like_it_with_itself": 1, "bond_lengths_ang": {"H": [1.6], "N": [1.7, 1.7, 1.7]}, "height_over_the_clean_face's_outermost_heavy_atom_ang": 3.2, "binding_energy_eV": {"r²SCAN": 101.22, "RPBE": 101.17, "PBEsol": 101.07}, "shifts": [{"from": "free SiH(NMe2)3's Si bonded to H and 3 N", "eV": {"r²SCAN": 0.07, "RPBE": -0.11, "PBEsol": 0.09}, "initial-state_part_in_r²SCAN_eV": 2.18, "final-state_part_in_r²SCAN_eV": -2.11}], "in_r²SCAN": {"bader_charge_without_and_with_the_hole_e": [2.95, 2.54], "species'_gain_of_bader_electrons_with_the_hole": 0.54, "correction_for_the_hole's_images_already_included_eV": -0.06}}, {"line": "N 1s", "atom": "N2", "which_is": "N in SiH(NMe2)3, bonded to 2 C and Si", "atoms_like_it_with_itself": 3, "bond_lengths_ang": {"C": [1.45, 1.45], "Si": [1.7]}, "height_over_the_clean_face's_outermost_heavy_atom_ang": 3.8, "doubt": "With a hole in every cell the work function is under 2 eV, so the species probably draws too many electrons. In one such test, putting the holes twice as far apart cut those by 30%, and the line by 0.11 eV.", "binding_energy_eV": {"r²SCAN": 398.9, "RPBE": 398.92, "PBEsol": 398.96}, "shifts": [{"from": "free SiH(NMe2)3's N bonded to 2 C and Si", "eV": {"r²SCAN": 0.17, "RPBE": 0.0, "PBEsol": 0.15}, "initial-state_part_in_r²SCAN_eV": 1.86, "final-state_part_in_r²SCAN_eV": -1.69}], "in_r²SCAN": {"bader_charge_without_and_with_the_hole_e": [-1.58, -1.35], "species'_gain_of_bader_electrons_with_the_hole": 0.44, "range_of_the_like_atoms'_initial-state_shifts_from_this_one_eV": [-0.01, 0.09], "correction_for_the_hole's_images_already_included_eV": -0.14}}, {"line": "C 1s", "atom": "C3", "which_is": "C in SiH(NMe2)3, bonded to 3 H and N", "atoms_like_it_with_itself": 6, "bond_lengths_ang": {"H": [1.09, 1.1, 1.1], "N": [1.45]}, "height_over_the_clean_face's_outermost_heavy_atom_ang": 3.9, "doubt": "With a hole in every cell the work function is under 2 eV, so the species probably draws too many electrons. In one such test, putting the holes twice as far apart cut those by 30%, and the line by 0.11 eV.", "binding_energy_eV": {"r²SCAN": 285.98, "RPBE": 285.99, "PBEsol": 285.86}, "shifts": [{"from": "free SiH(NMe2)3's C bonded to 3 H and N (the one at 291.19 eV in r²SCAN, 1.45 Å from its heavy neighbour)", "eV": {"r²SCAN": -0.2, "RPBE": -0.34, "PBEsol": -0.21}, "initial-state_part_in_r²SCAN_eV": 1.45, "final-state_part_in_r²SCAN_eV": -1.65}], "in_r²SCAN": {"bader_charge_without_and_with_the_hole_e": [0.4, -0.74], "species'_gain_of_bader_electrons_with_the_hole": 0.45, "range_of_the_like_atoms'_initial-state_shifts_from_this_one_eV": [-0.04, 0.06], "correction_for_the_hole's_images_already_included_eV": -0.14}}, {"line": "Co 2p3/2", "atom": "Co4", "which_is": "surface Co bonded to H and 9 Co", "atoms_like_it_with_itself": 1, "bond_lengths_ang": {"H": [1.68], "Co": "2.46 to 2.50"}, "height_over_the_clean_face's_outermost_heavy_atom_ang": 0.1, "doubt": "The atom has a moment, so its measured line is split by the hole's spin, and this is only about the mean of those parts.", "binding_energy_eV": {"r²SCAN": 778.3, "RPBE": 778.16, "PBEsol": 778.21}, "shifts": [{"from": "the substrate's own line", "eV": {"r²SCAN": -0.11, "RPBE": -0.13, "PBEsol": -0.14}, "initial-state_part_in_r²SCAN_eV": -0.23, "final-state_part_in_r²SCAN_eV": 0.12}], "in_r²SCAN": {"bader_charge_without_and_with_the_hole_e": [0.0, -0.09], "moment_without_and_with_the_hole_muB": [1.71, 0.46], "correction_for_the_hole's_images_already_included_eV": 0.0}}], "agreement_of_the_functionals": {"shifts_whose_sign_they_agree_on": 2, "shifts_whose_sign_they_disagree_on": 0, "other_shifts_within_0.1_eV_of_zero_in_one_or_more": 2, "their_mean_span": "0.14 eV, or 100% of the shifts' mean size"}, "clean_face's_top_atoms'_binding_energies_in_r²SCAN_eV": ["Co bonded to 9 Co, 0.0 Å deep: 778.28", "Co bonded to 12 Co, 1.9 Å deep: 778.47"], "structure": {"about": "In Å, with z along the outward normal. The atoms with lines are numbered, and the rest of the species and the slab's nearest atoms follow.", "cell_ang": [[9.853, 0.0, 0.0], [-4.927, 8.533, 0.0], [0.0, 0.0, 22.0]], "atoms": ["Si1 0.00 0.00 0.00", "N2 0.16 -1.60 0.55", "C3 -1.78 2.00 0.71", "Co4 -0.30 0.09 -3.09", "H 0.37 -0.05 -1.56", "C 1.53 2.29 -0.02", "N 1.24 1.01 0.59", "C 2.32 0.54 1.44", "H 1.59 3.08 0.73", "H 0.74 2.57 -0.73", "H 2.48 2.27 -0.58", "H 2.05 -0.41 1.90", "H 2.51 1.26 2.24", "H 3.25 0.41 0.87", "C 1.27 -2.41 0.09", "C -0.85 -2.36 1.25", "H 2.00 -1.81 -0.47", "H 0.93 -3.22 -0.58", "H 1.79 -2.88 0.93", "H -0.39 -2.91 2.08", "H -1.33 -3.09 0.59", "H -1.61 -1.70 1.66", "N -1.55 0.61 0.35", "C -2.74 -0.03 -0.14", "H -0.90 2.43 1.18", "H -2.61 2.06 1.42", "H -2.05 2.61 -0.17", "H -3.18 0.52 -1.00", "H -2.54 -1.05 -0.48", "H -3.52 -0.07 0.63", "Co -2.78 0.10 -3.23", "Co 2.16 0.09 -3.23", "Co 0.89 0.81 -5.13", "Co 0.92 -2.06 -3.25", "Co -0.32 -1.31 -5.14", "Co -1.54 2.23 -3.25", "Co -1.55 -2.05 -3.25", "Co 0.92 2.26 -3.24", "Co -1.54 0.80 -5.14", "Co -1.54 -6.30 -3.24", "Co 0.92 -6.30 -3.24", "Co 2.15 -4.18 -3.25", "Co 4.60 0.10 -3.25", "Co -0.32 -4.17 -3.24", "Co 3.39 -2.04 -3.25", "Co -0.32 4.37 -3.24", "Co -4.01 -2.04 -3.25", "Co -2.78 -4.16 -3.25", "Co 2.14 -1.32 -5.17", "Co -0.32 2.95 -5.17", "Co -2.79 -1.32 -5.16"]}, "run_times": ["the ground state of a slab in VASP, in PBEsol and then RPBE and then r²SCAN (93 atoms): 6,031 s on 16 vCPUs (AMD EPYC).", "a core hole of a slab in VASP, in PBEsol and then RPBE and then r²SCAN, 4 runs (93 atoms): 6,062 to 7,881 s each on 16 vCPUs (AMD EPYC, Intel Xeon)."]}